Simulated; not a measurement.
{"fragment": "Cl2", "formula": "Cl2", "face": "ScSi(010)", "about": "Part of a network of reactions for the thermal atomic layer deposition of ScSi on itself. The slab was cut from the crystal at rev-vdW-DF2's lattice (a = 3.975, b = 9.870, c = 3.658 Å), and is 7.6 Å thick, with its lowest 50% of atoms held and Sc and Si outermost. In rev-vdW-DF2 it had the lowest surface energy of 26 endings of 9 low-index faces that aren't polar, each in its smallest cell, at chemical potentials midway between those of the film's equilibria with its two neighbouring solids. In rev-vdW-DF2's tests of this slab with Cl, CO and an adatom, a finer k-mesh than the energies' moved an energy of adsorption by up to 0.01 eV (0.6%), a wider cell (where the site was the same) by 0.007 eV (0.3%), and more held layers by 0.02 eV (1.1%), where the percentages are of those energies' mean size. Its low work function can bring the program's warning of density in the vacuum, but 7.5 Å more vacuum moved the energies of HN(CH₃)₂, CH₃ and Br by at most 0.001 eV (0.1% of their binding).", "method": "Plane-wave PAW DFT. rev-vdW-DF2 made the structures and vibrations, from starts that learned potentials proposed, and r²SCAN+rVV10, optB88-vdW and RPBE are single points on those structures. optB88-vdW is close kin to rev-vdW-DF2, so their agreement shows little, and RPBE has no dispersion, so it binds large fragments too weakly. A star marks what is adsorbed. Each fragment is alone in its cell on a clean face, where a film that grows is crowded and rough. Energies are electronic, with no zero-point energy unless they say so. The slab is Sc32Si32, with its lowest 32 atoms held, in a cell of 1.16 nm² by 22.5 Å, with a dipole correction. Its k-mesh is 2×2 shifted for structures and 3×3 for energies, which are extrapolated from a Gaussian smearing of 0.2 eV. Each energy had a search for lower electronic states. rev-vdW-DF2's also tested for a magnet, and the other methods have spin only where it found one. Free molecules and solids were relaxed in rev-vdW-DF2 too, in cells and meshes of their own, and each method has one cutoff for them and the slab. Atoms count as bonded within 1.22 times the sum of their covalent radii plus 0.1 Å, and hollows of different stacking aren't told apart. Wavenumbers are with the slab held still, so by the reduced mass the stretch of a bond to one of its atoms is too low, by up to about half where that atom is much the lighter.", "search": "The learned potential PET-MAD relaxed 40 starts, which were made by docking it at random sites. Another learned potential relaxed 48 more starts. DFT relaxed 2 of the proposed structures.", "known_errors": ["Against 9 binding energies of H, O and small molecules on Ru, Rh and Ir, derived from measurements, the mean absolute error was 0.33 eV (29% of the mean size) in rev-vdW-DF2, 0.49 (43%) in r²SCAN+rVV10, 0.33 (29%) in optB88-vdW and 0.29 (25%) in RPBE. In rev-vdW-DF2, all of them were too strong. RPBE's error is mostly that of NH₃ and two alkanes, which it binds too weakly or not at all. In rev-vdW-DF2, 7 differences between them of over 0.2 eV (0.61 on average) were 25% off, and 100% had the right sign. So rev-vdW-DF2 missed our pass mark (0.2 eV and 25%, with differences under 50% off and 85% right in sign). Trends between faces are barely tested. No measured case had a halogen, a precursor or a large ligand, or was on Mo or a compound.", "A random 75 early fragments were searched again, about three times as hard and from another seed. In rev-vdW-DF2 that found a state over 0.1 eV lower (3% of a mean formation energy) in 6 of them, by at most 0.8 eV. The larger ones among them had had about 50 to 65 starts on PET-MAD, where later ones have 112."], "first_starts_that_became_something_else_on_PET-MAD": {"2 Cl*": 40}, "outcome": "No minimum was found in which it stays whole. In rev-vdW-DF2 the lowest of its starts relaxed to 2 Cl*.", "run_times": ["a search for a fragment's poses with the learned potential PET-MAD (66 atoms): 162 s on 16 vCPUs (Intel Xeon).", "relaxations with a learned potential, and not DFT (66 atoms): 9 s on one shared H100.", "rev-vdW-DF2 relaxation of a slab, 3 runs (64 to 66 atoms): 66 to 73 s each on 16 vCPUs (AMD EPYC, Intel Xeon).", "rev-vdW-DF2 single point on a slab, with a search for lower electronic states, 2 runs (64 atoms): 38 to 219 s each on 16 vCPUs (AMD EPYC, Intel Xeon).", "r²SCAN+rVV10 single point on a slab, with a search for lower electronic states (64 atoms): 267 s on 16 vCPUs (Intel Xeon).", "optB88-vdW single point on a slab, with a search for lower electronic states (64 atoms): 47 s on 16 vCPUs (AMD EPYC).", "RPBE single point on a slab, with a search for lower electronic states (64 atoms): 60 s on 16 vCPUs (Intel Xeon)."]}